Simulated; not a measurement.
{"fragment": "I", "formula": "I", "covered_by": "Cu*, 32 in the cell, or 21.9 a nm²", "face": "θ-CuAl₂(001)", "about": "Part of a network of reactions for the thermal atomic layer deposition of CuAl2 on itself. The slab was cut from the crystal at rev-vdW-DF2's lattice (a = 6.044, c = 4.870 Å), and is 7.1 Å thick, with its lowest 55% of atoms held and Al outermost. In rev-vdW-DF2 it had the lowest surface energy of 29 endings of 9 low-index faces that aren't polar, each in its smallest cell, at chemical potentials midway between those of the film's equilibria with its two neighbouring solids. In rev-vdW-DF2's tests of this slab with Cl, CO and an adatom, a finer k-mesh than the energies' moved an energy of adsorption by up to 0.07 eV (5.8%), a wider cell (where the site was the same) by 0.02 eV (1.8%), and more held layers by 0.10 eV (8.0%), where the percentages are of those energies' mean size. The film is taken to be this form of the crystal, though it may grow in another, or be amorphous.", "method": "Plane-wave PAW DFT in our DFT code. rev-vdW-DF2 made the structures and vibrations, from starts that learned potentials proposed, and r²SCAN+rVV10, optB88-vdW and RPBE are single points on those structures. optB88-vdW is close kin to rev-vdW-DF2, so their agreement shows little. RPBE has no dispersion, so it binds large fragments too weakly, to the slab and to each other. A star marks what is adsorbed. Energies are electronic, with no zero-point energy unless they say so. PET-MAD ran with D3 dispersion. The slab is Al64Cu24, with its lowest 48 atoms held, in a cell of 1.46 nm² by 25 Å, with a dipole correction. Its k-mesh is 3×3 for structures and 3×3 for energies, which are extrapolated from a Gaussian smearing of 0.2 eV. Each energy had a search for lower electronic states. rev-vdW-DF2's also tested for a magnet, and the other methods have spin only where it found one. In a bond or a structure the slab's atoms are marked (s) and the layer's (l), and z is from the slab's highest atom under the layer alone. Atoms count as bonded within 1.22 times the sum of their covalent radii plus 0.1 Å, and hollows of different stacking aren't told apart. Wavenumbers are with the slab held still, so by the reduced mass the stretch of a bond to one of its atoms is too low, by up to about half where that atom is much the lighter. The layer is held still too, so the stretch of a heavy atom's bond to one of its light atoms can be several times too low. The layer serves as the surface. Its atoms stay near their places in the lowest arrangement found in which all touch the slab, and none of the slab's moves by over about 1.8 Å. Each energy is taken against that layer alone. Whatever the equation names is added to the whole layer. Whether such a layer would form, or last at a process's temperature, isn't tested here.", "the_layer_alone_in_rev-vdW-DF2": {"copies_by_their_bonds": {"Cu to 2 Al": 9, "Cu to 4 Al and 1 Cu": 8, "Cu to 1 Al": 6, "Cu to 3 Al": 5, "Cu to 7 Al and 1 Cu": 2, "Cu to 6 Al and 1 Cu": 1, "Cu to 6 Al and 2 Cu": 1}, "contacts_of_bonding_length_between_copies": {"Cu–Cu": 73}, "it_rebuilds_the_face": "It moves atoms of the slab by up to about 1.6 Å."}, "known_errors": ["Against 9 binding energies of H, O and small molecules on Ru, Rh and Ir, derived from measurements, the mean absolute error was 0.33 eV (29% of the mean size) in rev-vdW-DF2, 0.49 (43%) in r²SCAN+rVV10, 0.33 (29%) in optB88-vdW and 0.29 (25%) in RPBE. In rev-vdW-DF2, all of them were too strong. RPBE's error is mostly that of NH₃ and two alkanes, which it binds too weakly or not at all. In rev-vdW-DF2, 7 differences between them of over 0.2 eV (0.61 on average) were 25% off, and 100% had the right sign. So rev-vdW-DF2 missed our pass mark (0.2 eV and 25%, with differences under 50% off and 85% right in sign). Trends between faces are barely tested. No measured case had a halogen, a precursor or a large ligand, or was on Mo or a compound.", "That check is of clean faces. Among spectators only two values were checked, water's binding among O on Ru and CO's barrier to burning among O on Rh (with 0.44 of a layer, against the measured 0.5), and the mean absolute error was 0.18 eV (20% of the mean size) in rev-vdW-DF2, 0.33 (37%) in r²SCAN+rVV10, 0.18 (21%) in optB88-vdW and 0.27 (30%) in RPBE. These are too few for a pass.", "A lower arrangement may exist. A fragment that is no step's reactant has seldom had such a start.", "Of 161 random states and tops on covered faces, a search twice as long from another seed found one lower by over 0.1 eV for 29 (18%), by 1.12 eV at most, and only a higher one for 25. It found one for 1 of the 2 that had none.", "In 14 random cases with no spin in the narrower cells, VASP's r²SCAN+rVV10 gave the saddles' heights over their two ends within 0.008 eV of this program's on average (1.0% of their mean size), and 0.04 eV at worst."], "search": "The learned potential PET-MAD relaxed 32 starts. Another learned potential relaxed the lowest again, with more starts. DFT relaxed 5 of the proposed structures.", "reaction": "I(g) → I*", "its_energy_eV": {"covered": {"r²SCAN+rVV10": -3.33, "optB88-vdW": -2.29, "RPBE": -1.69, "signs": "agree"}, "clean": {"rev-vdW-DF2": -2.84, "r²SCAN+rVV10": -2.98, "optB88-vdW": -2.83, "RPBE": -2.38}}, "rise_from_the_clean_face_eV": {"r²SCAN+rVV10": -0.35, "optB88-vdW": 0.54, "RPBE": 0.69, "signs": "differ"}, "in_rev-vdW-DF2": {"bonded": "I to 3 Cu", "bonded_on_the_clean_face": "I to 2 Al", "bonds_to_the_slab_Å": {"I1–Cu(l)": [2.6, 2.61, 2.71]}, "bader_charge_e": -0.28, "work_function_eV": {"the_layer_alone": 4.63, "with_it": 4.76}, "wavenumbers_cm-1": "47 72 116", "structure_Å": "I1 0.00 0.00 4.00; Cu(l) 0.89 0.01 1.44; Cu(l) -0.92 -1.74 2.30; Cu(l) -1.10 1.44 2.12"}, "doubts": ["Some of these results are doubtful; see the notes after them."], "notes_on_the_results": {"doubts": ["I* moves distant atoms of the slab or the layer by up to 1.12 Å, so its energy may include a change of the face itself.", "The layer itself may not last. In rev-vdW-DF2 a structure of it in which one of the slab's atoms left its site lay 0.98 eV lower, and was set aside."]}, "run_times": ["a search for a fragment's layers with the learned potential PET-MAD (123 atoms): 3,510 s on 16 vCPUs (AMD EPYC).", "anneals by molecular dynamics, and relaxations with a learned potential, and not DFT (120 atoms): 101 s on one shared H100.", "relaxations with a learned potential, and not DFT, 2 runs (120 to 121 atoms): 2 to 7 s each on one shared H100.", "rev-vdW-DF2 relaxation of a slab in our DFT code, 9 runs (120 to 121 atoms): 137 to 437 s each on 32 vCPUs (AMD EPYC, Intel Xeon).", "rev-vdW-DF2 single point on a slab in our DFT code, with a search for lower electronic states, 6 runs (120 to 121 atoms): 57 to 615 s each on 16 vCPUs (AMD EPYC).", "a search for a fragment's poses with the learned potential PET-MAD (121 atoms): 147 s on 16 vCPUs (Intel Xeon).", "r²SCAN+rVV10 single point on a slab in our DFT code, with a search for lower electronic states, 3 runs (120 to 121 atoms): 210 to 482 s each on 16 vCPUs (AMD EPYC, Intel Xeon).", "optB88-vdW single point on a slab in our DFT code, with a search for lower electronic states, 3 runs (120 to 121 atoms): 53 to 92 s each on 16 vCPUs (AMD EPYC).", "RPBE single point on a slab in our DFT code, with a search for lower electronic states, 3 runs (120 to 121 atoms): 82 to 198 s each on 16 vCPUs (AMD EPYC, Intel Xeon).", "rev-vdW-DF2 force constants of an adsorbate by finite differences in our DFT code (121 atoms): 831 s on 16 vCPUs (Intel Xeon).", "rev-vdW-DF2 relaxation of a slab in our DFT code (120 atoms): 880 s on 16 vCPUs (Intel Xeon)."]}